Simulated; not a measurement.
{"formula": "Pb7SnTe8", "space_group": "Fm-3m", "property": "Seebeck coefficient against doping and temperature", "of": {"carriers": "holes"}, "method": {"name": "Boltzmann equation at a constant relaxation time, on HSE06's bands with spin–orbit coupling, as our own script fitted them to its levels and r²SCAN's", "program": "The DFT code and BoltzTraP2 26.3.1", "known_error": "In our tests on five undoped semimetals at 300 K, it had the wrong sign in two, and missed the measured coefficients by 8 to 79 μV/K, while it gave another, Fe₂VAl, a false gap of about 1 eV. In later tests with the DFT code on ScAs and WSi₂, whose bands overlap by over 1 eV, it had the right signs, and missed their small coefficients by up to 7 μV/K. In our tests on 16 doped crystals with gaps under 1 eV in r²SCAN, it missed 66 measured coefficients by 20 μV/K in the median, and nine in ten by under 70."}, "notes": ["BoltzTraP2 interpolated the bands from 85 k-points that symmetry leaves distinct, and misses further points near the edges by about 8 meV.", "Each mass is that of one parabolic band with as many holes and the same conductivity or Seebeck coefficient. Those are of the holes alone, and count the undoped crystal's own among them.", "While one sign of carrier conducts, the coefficient depends on how the relaxation time changes with energy, and not on its length. The second set of values has scattering in proportion to the density of states, which in doped crystals missed measurements by more, nearly always falling short, and sometimes had the wrong sign. Among undoped semimetals it had the measured sign in CoSi, NbP, NbAs, TaAs and ScAs, but on r²SCAN's bands not in Fe₂VAl.", "The highest power factor is sought among the dopings of 10¹⁷ to 10²¹ per cm³ that give the coefficient the carriers' own sign, and leave the Fermi level within 0.5 eV of the overlap.", "Doping only moves the Fermi level in the static crystal's bands, which is crude at 10²¹ per cm³. Phonon drag and polarons are left out, and whether the crystal can be so doped or so heated isn't calculated.", "The remaining notes are on the crystal's structure and ground state.", "Without spin–orbit coupling, the gap in r²SCAN+rVV10 of a compound of Pb, Bi or Po can be far wider than the real one, as it is in PbTe and Bi₂Te₃.", "With spin–orbit coupling a gap in r²SCAN+rVV10 is usually too narrow, so it needn't be nearer the real one than the gap without."], "caution": "Some of these results are doubtful; see the notes after them.", "values": {"net_doping_per_cm3": [1e+18, 1e+19, 1e+20, 1e+21], "seebeck_coefficient_microvolt_per_K": {"300 K": [20, 72, 132, 41], "600 K": [-41, 148, 206, 74], "900 K": [-36, 54, 236, 102]}, "seebeck_coefficient_with_scattering_by_density_of_states_microvolt_per_K": {"300 K": [27, -7, -30, 17], "600 K": [-11, 1, -29, 11], "900 K": [-34, -28, -24, -5]}, "conductivity_over_relaxation_time_1e18_per_ohm_m_s": {"300 K": [0.59, 2.0, 13, 110], "600 K": [1.7, 2.1, 13, 94], "900 K": [4.1, 3.9, 11, 79]}, "undoped_seebeck_coefficient_microvolt_per_K": {"300 K": -75, "600 K": -68, "900 K": -45}, "undoped_seebeck_coefficient_with_scattering_by_density_of_states_microvolt_per_K": {"300 K": 2, "600 K": -16, "900 K": -35}, "undoped_conductivity_over_relaxation_time_1e18_per_ohm_m_s": {"300 K": 0.59, "600 K": 1.7, "900 K": 4.1}, "undoped_carriers_of_each_sign_per_cm3": {"300 K": 7.7e+17, "600 K": 3.1e+18, "900 K": 1e+19}, "fermi_level_below_the_valence_band_top_eV": {"300 K": [0.02, 0.13, 0.3, 0.46], "600 K": [0.01, 0.08, 0.25, 0.45], "900 K": [-0.01, 0.02, 0.18, 0.42]}, "conductivity_mass_in_electron_masses": {"300 K": [0.093, 0.14, 0.21, 0.25], "600 K": [0.14, 0.16, 0.22, 0.3], "900 K": [0.21, 0.22, 0.26, 0.36]}, "seebeck_mass_in_electron_masses": {"300 K": [0.085, 0.12, 1.1, 1.4], "600 K": [0.19, 0.28, 1.1, 1.3], "900 K": [0.61, 0.66, 1.1, 1.2]}, "highest_power_factor_over_relaxation_time_1e10_W_per_m_K2_s": {"300 K": 54, "600 K": 90, "900 K": 110}, "doping_at_that_power_factor_per_cm3": {"300 K": 3e+20, "600 K": 4e+20, "900 K": 4e+20}, "seebeck_coefficient_at_that_power_factor_microvolt_per_K": {"300 K": 108, "600 K": 146, "900 K": 161}, "overlap_of_these_bands_eV": 0.01}, "structure": {"cell": {"a": 12.943}, "sites": [["Pb", "4a", 0, 0, 0], ["Pb", "24d", 0, 0.25, 0.25], ["Sn", "4b", 0.5, 0.5, 0.5], ["Te", "8c", 0.25, 0.25, 0.25], ["Te", "24e", 0.2527, 0, 0]], "relaxed_in": "r²SCAN+rVV10", "starting_structure": "an ordered model of a disordered alloy, made by putting other elements into a structure from the Materials Project or the Crystallography Open Database and relaxing it with the learned potential PET-OMat"}, "ground_state": {"method": "r²SCAN+rVV10", "program": "dft", "energy_above_hull_meV_per_atom": 2, "magnetic_order": "none"}, "notes_on_the_results": {"notes": ["The bands are r²SCAN's, corrected by a fit to HSE06's own levels at 45 k-points. Near the edges the fit misses a point that is left out of it by about 11 meV, on average.", "The bands have next to no gap or overlap, against an overlap of 0.05 eV in r²SCAN with spin–orbit coupling. A narrow gap or an overlap can change much with the method, and these results with it.", "Within 0.3 eV of their top, the valence bands have maxima at Γ (one valley), at Γ (one valley, shared by 2 bands, 0.20 eV lower) and at Γ (one valley, 0.22 eV lower).", "The undoped crystal's own electrons and holes change the coefficient by 10 μV/K or more up to 10¹⁸ per cm³ at 300 K, up to 10¹⁹ at 600 K and up to 10²⁰ at 900 K, and the second set's often at heavier doping and lower temperature too. Those values, of which some even have their sign reversed, hang on the overlap, and on giving electrons and holes the same relaxation time.", "The undoped values hang on the overlap, and the coefficient above all on the assumption that electrons and holes have the same relaxation time. At 300 K the two sets disagree even in its sign, so the bands alone don't settle it."]}, "run_times": {"this_property": ["r²SCAN single point, 2 runs (16 atoms): 8 s (16 k-points) and 16 s (4×4×4 k-mesh) on 4 vCPUs (AMD EPYC).", "r²SCAN single point with band energies, 2 runs (16 atoms, 4×4×4 k-mesh): 12 s (bands at 2 k-points) and 21 s (bands at 20 k-points) on 4 vCPUs (AMD EPYC).", "r²SCAN+SOC single point with band energies, 7 runs (16 atoms, 4×4×4 k-mesh): from 14 s (bands at 3 k-points) to 48 s (bands at 34 k-points) on 16 vCPUs (AMD EPYC), summing to 3.5 min.", "Gaussian-process model of a hybrid's correction to the bands, 4 runs: 1 to 2 s each on 4 vCPUs (AMD EPYC), summing to 6 s.", "HSE06+SOC single point with band energies, 7 runs (16 atoms, 2×2×2 k-mesh, bands at 6 k-points, light settings): 4.8 to 5.5 min each on 32 vCPUs (AMD EPYC), summing to 35 min.", "BoltzTraP2, band interpolation and Boltzmann transport (16 atoms, 14 bands, 85 irreducible k-points): 5 s on 4 vCPUs (AMD EPYC).", "BoltzTraP2, band interpolation and search for valleys (16 atoms, 14 bands, 85 irreducible k-points): 4 s on 4 vCPUs (AMD EPYC).", "Together these used 20 vCPU-hours."]}}